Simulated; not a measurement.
{"formula": "Ba3Ni3Ga8", "space_group": "Immm", "property": "optical response and colour of a metal", "method": {"name": "r²SCAN", "program": "dft", "known_error": "In our tests on 21 metals, its reflectance near 633 nm missed the measured one by 4 percentage points in the median, but by 19 to 28 in copper, TiN and AuAl₂, and in an earlier test by 38 in VN."}, "notes": ["The spectrum is that of independent particles, without local fields or spin–orbit coupling. The free electrons' damping isn't calculated, but taken as 0.1 eV. The transitions between bands are smeared by 0.1 eV, and their lifetimes, which would smooth peaks and dips, are left out.", "A reflectance is a flat surface's at normal incidence, and the colour is that of its mirror reflection in daylight. They and ε are means over polarisations. The film is free-standing and has that mean ε, and the sunlight is AM1.5G. The sphere is far smaller than the wavelength, and a value for a range is a mean over photon energy.", "The lowest plasmon is taken as the first energy at which ε₁ rises through zero with an ε₂ under 2, or under 5 if that zero is sharp. The strongest peak of energy loss can lie far higher. Over 8 eV ε₁ often grazes zero, so the plasmon can be many eV wide, and another zero could have counted. Its energy hasn't been tested against measurement."], "caution": "The crystal's structure or ground state is in some doubt; see the notes after the results.", "structure": {"cell": {"a": 4.286, "b": 11.422, "c": 12.202}, "sites": [["Ba", "2a", 0, 0, 0], ["Ba", "4i", 0, 0, 0.3099], ["Ni", "2d", 0.5, 0, 0.5], ["Ni", "4h", 0, 0.2315, 0.5], ["Ga", "8l", 0, 0.302, 0.1048], ["Ga", "8l", 0, 0.3193, 0.3246]], "relaxed_in": "r²SCAN", "starting_structure": "a guess, made by putting other elements into a known structure and scaling its cell"}, "values": {"unscreened_plasma_energy_of_free_electrons_eV": 3.13, "least_unscreened_plasma_energy_over_polarisations_eV": 2.86, "polarisation_of_plasmon_and_onset": "along a", "lowest_plasmon_eV": 11.68, "interband_onset_eV": null, "reflectance_percent": {"450 nm": 47, "550 nm": 52, "633 nm": 55, "650 nm": 55}, "permittivity_at_633_nm": {"ε1": -2.0, "ε2": 20}, "interband_ε2": {"0.5 eV": 48, "0.75 eV": 31, "1 eV": 24, "1.25 eV": 27, "1.5 eV": 28, "2 eV": 19, "3 eV": 12, "5 eV": 7.4}, "plasmonic_quality_−ε1/ε2_at_633_nm": 0.1, "colour_CIELAB": {"L*": 77, "a*": 1, "b*": 6, "C*": 6}, "sunlight_absorbed_by_an_opaque_piece_percent": 45, "daylight_through_a_10_nm_film_percent": 27, "width_of_hyperbolic_range_eV": 0.0, "absorption_of_a_small_sphere_in_water_um2_per_um3": {"400 to 700 nm": 18, "700 to 1350 nm": 5.5}, "mean_interband_ε2_from_800_to_2500_nm": 30}, "ground_state": {"method": "r²SCAN", "program": "dft", "energy_above_hull_meV_per_atom": 140, "magnetic_order": "none"}, "notes_on_the_results": {"notes": ["The free electrons' plasma energy is 3.13 eV (3.4 along a, 2.9 along b and 3.0 along c). The plasmon is given for light polarised along a, where the crystal conducts best. That polarisation's ε₁ first rises through zero at 0.81 eV, but with an ε₂ of 21 that is too damped to count as a plasmon. The lowest zero that is sharp, or has little loss, is the plasmon at 11.68 eV.", "For light polarised along a, the ε₂ of the transitions between bands is already over 1 at 0.3 eV, the lowest energy that is looked at, so no onset is given. A clear window, in which it stays under 1 just above the plasmon, is looked for only where the plasmon lies under 5 eV.", "At 633 nm, by axis, ε is 0.59 + 22i along a, −1.5 + 14i along b and −5.2 + 22i along c. Depending on the polarisation, it reflects 55% along a, 51% along b and 60% along c, a contrast of 10 points by the unrounded values.", "The absorption of a small sphere of it in water has no strong, clear peak between 0.5 and 5 eV, but rises to 71 μm² per μm³ by 5 eV. The sphere's plasmon needs ε₁ near −3.5 and a small ε₂.", "From 2.55 eV to 4.04 eV, ε₁ is negative for one polarisation and positive for another, and that is the widest of several such stretches. But to count as hyperbolic it has to be larger in size than ε₂ in both, and no such range is 0.05 eV wide. Within that stretch it comes nearest at 3.48 eV, where ε is −0.21 + 11i along a, 3.0 + 8.5i along b and −5.6 + 12i along c.", "The remaining notes are on the crystal's structure and ground state.", "The crystal's relaxation moved far from the starting structure."]}, "run_times": {"this_property": ["r²SCAN single point with independent-particle optics (14 atoms, 192 k-points, 211 bands, k·p interpolation between the k-points): 6.2 min on 4 vCPUs (Intel Xeon)."]}}